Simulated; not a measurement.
{"formula": "Cu2InBS4", "space_group": "I-4", "property": "effective masses", "method": {"name": "r²SCAN without spin–orbit coupling or phonons, as the bare bands' conductivity masses, averaged over each edge's carriers at 300 K", "program": "The DFT code and BoltzTraP2 26.3.1", "known_error": "In our tests against HSE06 with spin–orbit coupling, r²SCAN's mean masses were 8% off for the electrons of 12 semiconductors and 13% off for the holes of nine, which were mostly too light."}, "notes": ["A carrier's mass is the harmonic mean over directions.", "The distance to the next band is the least at one k-point, among the states within 0.1 eV of the edge.", "Spin–orbit coupling on its heavy atoms can change the masses markedly.", "Coordinates of k are in the reciprocal axes of the conventional cell.", "The remaining notes are on the crystal's structure and ground state.", "r²SCAN puts Cu's and Ag's filled d levels too high, so such a compound's gap is typically 0.6 to 1.1 eV too narrow, and can close."], "caution": "Some of these results are doubtful; see the notes after them.", "structure": {"cell": {"a": 5.22, "c": 10.254}, "sites": [["Cu", "2a", 0, 0, 0], ["Cu", "2c", 0, 0.5, 0.25], ["In", "2b", 0, 0, 0.5], ["B", "2d", 0, 0.5, 0.75], ["S", "8g", 0.2026, 0.2654, 0.8565]], "relaxed_in": "r²SCAN", "starting_structure": "a calculated one, made by putting other elements into a structure from the Materials Project or the Crystallography Open Database and relaxing it with the learned potential PET-OMat"}, "values": {"electron_mass_mₑ": 0.25, "electron_masses_by_direction_mₑ": {"in the ab plane": 0.24, "along c": 0.27}, "electron_density_of_states_mass_mₑ": 0.24, "effective_density_of_conduction_states_at_300_K_per_cm3": 2.9e+18, "conduction_bottom_at": "Γ", "distance_to_the_next_conduction_band_eV": 0.78, "hole_mass_mₑ": 1.4, "hole_masses_by_direction_mₑ": {"in the ab plane": 1.4, "along c": 1.6}, "hole_density_of_states_mass_mₑ": 7.7, "effective_density_of_valence_states_at_300_K_per_cm3": 5.4e+20, "valence_top_at": "near k = (0.02, 0.55, 0)", "distance_to_the_next_valence_band_eV": 0.0}, "ground_state": {"method": "r²SCAN", "program": "dft", "energy_above_hull_meV_per_atom": 27, "magnetic_order": "none"}, "notes_on_the_results": {"notes": ["HSE06 puts the valence top at Γ, so the holes' masses may differ from these."]}, "run_times": {"this_property": ["r²SCAN single point with band energies, 3 runs (8 atoms, 75 k-points): from 8 s (bands at 1 k-point) to 26 s (bands at 113 k-points) on 4 vCPUs, summing to 45 s.", "r²SCAN single point with band energies, 4 runs (8 atoms, 75 k-points): from 10 s (bands at 260 k-points) to 18 s (bands at 320 k-points) on 16 vCPUs, summing to 56 s.", "BoltzTraP2, band interpolation and Boltzmann transport (8 atoms, 4 bands, 688 irreducible k-points): 37 s on 4 vCPUs (AMD EPYC).", "Together these used 20 vCPU-minutes."]}}